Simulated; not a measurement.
{"formula": "La5AgZn4", "space_group": "P4/mmm", "property": "Bader charges", "method": {"name": "r²SCAN, with Bader's analysis of the density", "program": "our DFT code", "known_error": "In our tests on over 100 crystals, our DFT code's and VASP's mean charges of an element differed by 0.01 e in the median, and by about 0.3 e at most, in perchlorates, where our DFT code's match a calculation with all the electrons."}, "notes": ["Sites are numbered by element in the order of the structure's list, and are given only where an element's atoms differ by 0.05 e or more.", "A Bader charge is not an oxidation state: in a salt it's usually smaller, and in an alloy it also counts how the atoms share the space.", "Our own script averages the atoms' charges, and gives any maximum of the density on a bond between two like atoms of a non-metal or metalloid to those atoms.", "Electrons between the atoms, as in an electride, count as an atom's unless the density has a maximum there."], "caution": "The crystal's structure or ground state is in some doubt; see the notes after the results.", "values": {"mean_charges_e": {"La": 1.15, "Ag": -1.24, "Zn": -1.13}, "charges_of_unlike_sites_e": {"La1": 1.12, "La2": 1.11, "La3": 1.2}, "mean_basin_volumes_Å3": {"La": 25.6, "Ag": 30.4, "Zn": 27.1}}, "structure": {"cell": {"a": 3.772, "c": 18.76}, "sites": [["La", "1a", 0, 0, 0], ["La", "2g", 0, 0, 0.1988], ["La", "2g", 0, 0, 0.3953], ["Ag", "1d", 0.5, 0.5, 0.5], ["Zn", "2h", 0.5, 0.5, 0.1], ["Zn", "2h", 0.5, 0.5, 0.2966]], "relaxed_in": "r²SCAN", "starting_structure": "a calculated one from the Alexandria database"}, "ground_state": {"method": "r²SCAN", "program": "our DFT code", "energy_above_hull_meV_per_atom": 0, "magnetic_order": "ferrimagnetic", "kind_of_order_is_decided_in_this_method": false}, "notes_on_the_results": {"notes": ["The remaining notes are on the crystal's structure and ground state.", "The magnetic order is undecided, since the lowest states are too close to rank with confidence. DFT often gives a metal weak moments that the real one lacks, so this one's may not be real."]}, "run_times": {"this_property": ["Our DFT code, r²SCAN single point with Bader charges (10 atoms, 324 k-points, spin-polarised): 29 s on 16 vCPUs (AMD EPYC)."]}}